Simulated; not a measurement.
{"series": "AlN with n P on anion sites, in a cell of 48 formula units, stress-free", "what_changes": "the number n", "about": "These values are gathered from the members' own records, and the series may have further members that aren't given here. A pair of members is compared in the methods that have both. The methods disagree on it if two put it in opposite orders, each by more than any stated margin, and it's otherwise too close to tell if one is within that margin. Signs are counted likewise. A percentage is null where the mean size is within the margin. Agreement between methods doesn't show that they're right.", "quantities": [{"quantity": "the rock salt phase's energy over the wurtzite phase's, in meV per formula unit", "methods_and_checks": ["DFT, from structures that the learned potential PET-MAD proposed. Each semilocal functional has its own relaxations, and any other method is a single point on those of r²SCAN+rVV10. Rock salt's cations are always quasi-random. The nearest checks against measurements follow, for r²SCAN+rVV10. The dopant's share past which rock salt is lower than wurtzite, against where it first appears in films: 33% off on 4 values (mark 25%). This missed our marks. It's 49% against 35 to 40% in AlScN, 37% against 58% in ZnMgO, and 19% against 30% in AlCrN."], "members": [{"member": "n = 0 (Al48N48)", "r²SCAN+rVV10": 300.9, "r²SCAN": 342.2, "PBEsol": 208.7, "LDA": 194.0, "HSE06": 290.4, "RPA@r²SCAN": 313.4}, {"member": "n = 1 (Al48PN47)", "r²SCAN+rVV10": 350.3, "r²SCAN": 391.1, "PBEsol": 253.4, "LDA": 241.6, "HSE06": 340.4}, {"member": "n = 2 (Al48P2N46)", "r²SCAN+rVV10": 398.9, "r²SCAN": 439.0, "PBEsol": 297.7, "LDA": 288.4, "HSE06": 389.2}, {"member": "n = 4 (Al48P4N44)", "r²SCAN+rVV10": 445.7, "r²SCAN": 483.6, "PBEsol": 339.9, "LDA": 334.2, "HSE06": 436.5}], "agreement": {"margin": 2.0, "all methods": {"on_each_member's_sign": {"agree": 4, "disagree": 0}, "on_each_pair's_order": {"agree": 6, "disagree": 0}}, "r²SCAN against r²SCAN+rVV10": {"on_each_member's_sign": {"agree": 4, "disagree": 0}, "on_each_pair's_order": {"agree": 6, "disagree": 0}, "mean_difference": 40.0, "mean_absolute_difference_as_percent_of_the_mean_size": 10.7, "mean_absolute_difference_in_changes_between_members_as_percent_of_their_mean_size": 2.3}, "PBEsol against r²SCAN+rVV10": {"on_each_member's_sign": {"agree": 4, "disagree": 0}, "on_each_pair's_order": {"agree": 6, "disagree": 0}, "mean_difference": -99.0, "mean_absolute_difference_as_percent_of_the_mean_size": 26.5, "mean_absolute_difference_in_changes_between_members_as_percent_of_their_mean_size": 9.3}, "LDA against r²SCAN+rVV10": {"on_each_member's_sign": {"agree": 4, "disagree": 0}, "on_each_pair's_order": {"agree": 6, "disagree": 0}, "mean_difference": -109.0, "mean_absolute_difference_as_percent_of_the_mean_size": 29.3, "mean_absolute_difference_in_changes_between_members_as_percent_of_their_mean_size": 3.2}, "HSE06 against r²SCAN+rVV10": {"on_each_member's_sign": {"agree": 4, "disagree": 0}, "on_each_pair's_order": {"agree": 6, "disagree": 0}, "mean_difference": -9.83, "mean_absolute_difference_as_percent_of_the_mean_size": 2.6, "mean_absolute_difference_in_changes_between_members_as_percent_of_their_mean_size": 0.8}}}, {"quantity": "the wurtzite phase's gap, in eV", "methods_and_checks": ["DFT, from structures that the learned potential PET-MAD proposed. Each semilocal functional has its own relaxations, and any other method is a single point on those of r²SCAN+rVV10. The gap counts a defect's level. The nearest checks against measurements follow. The HSE06 gap, against AlScN, AlBN, AlYN and ZnMgO films: 12% off on 13 values (mark 10%); the changes are 39% off; 7 of 8 go the right way. This missed our marks."], "members": [{"member": "n = 0 (Al48N48)", "r²SCAN+rVV10": 4.89, "r²SCAN": 4.9, "PBEsol": 4.11, "LDA": 4.42, "HSE06": 5.63, "G₀W₀@r²SCAN": 6.42}, {"member": "n = 1 (Al48PN47)", "r²SCAN+rVV10": 4.09, "r²SCAN": 4.11, "PBEsol": 3.36, "LDA": 3.59, "HSE06": 4.73}, {"member": "n = 2 (Al48P2N46)", "r²SCAN+rVV10": 4.09, "r²SCAN": 4.1, "PBEsol": 3.35, "LDA": 3.58, "HSE06": 4.71}, {"member": "n = 4 (Al48P4N44)", "r²SCAN+rVV10": 4.01, "r²SCAN": 4.03, "PBEsol": 3.28, "LDA": 3.5, "HSE06": 4.62}], "agreement": {"margin": 0.03, "all methods": {"on_each_member's_sign": {"agree": 4, "disagree": 0}, "on_each_pair's_order": {"agree": 5, "disagree": 0, "too_close_to_tell": 1}}, "r²SCAN against r²SCAN+rVV10": {"on_each_member's_sign": {"agree": 4, "disagree": 0}, "on_each_pair's_order": {"agree": 5, "disagree": 0, "too_close_to_tell": 1}, "mean_difference": 0.015, "mean_absolute_difference_as_percent_of_the_mean_size": 0.4, "mean_absolute_difference_in_changes_between_members_as_percent_of_their_mean_size": 1.5}, "PBEsol against r²SCAN+rVV10": {"on_each_member's_sign": {"agree": 4, "disagree": 0}, "on_each_pair's_order": {"agree": 5, "disagree": 0, "too_close_to_tell": 1}, "mean_difference": -0.745, "mean_absolute_difference_as_percent_of_the_mean_size": 17.4, "mean_absolute_difference_in_changes_between_members_as_percent_of_their_mean_size": 6.1}, "LDA against r²SCAN+rVV10": {"on_each_member's_sign": {"agree": 4, "disagree": 0}, "on_each_pair's_order": {"agree": 5, "disagree": 0, "too_close_to_tell": 1}, "mean_difference": -0.497, "mean_absolute_difference_as_percent_of_the_mean_size": 11.7, "mean_absolute_difference_in_changes_between_members_as_percent_of_their_mean_size": 4.9}, "HSE06 against r²SCAN+rVV10": {"on_each_member's_sign": {"agree": 4, "disagree": 0}, "on_each_pair's_order": {"agree": 5, "disagree": 0, "too_close_to_tell": 1}, "mean_difference": 0.653, "mean_absolute_difference_as_percent_of_the_mean_size": 15.3, "mean_absolute_difference_in_changes_between_members_as_percent_of_their_mean_size": 15.5}}}, {"quantity": "the barrier to uniform reversal by the layered hexagonal structure, in meV per formula unit", "methods_and_checks": ["DFT, from structures that the learned potential PET-MAD proposed. Each semilocal functional has its own relaxations, and any other method is a single point on those of r²SCAN+rVV10. A barrier is its top over the starting state, so it leaves out the larger climb from any lower structure on the way. Barriers have no measured values. The nearest checks against measurements follow, for r²SCAN+rVV10. The steepest slope of a uniform reversal's energy against its polarisation, in stress-free cells, against alloy films' coercive fields: 4.0 times as large on 9 values (mark 50%). This missed our marks. In clamped AlScN it's 6 times. Films switch by nuclei and moving walls. That slope's relative changes, against those of coercive fields: the changes are 39% off; 12 of 14 go the right way. This met our marks."], "members": [{"member": "n = 0 (Al48N48)", "r²SCAN+rVV10": 226.2, "r²SCAN": 234.8, "PBEsol": 194.5, "LDA": 194.1, "HSE06": 223.6, "RPA@r²SCAN": 243.0}, {"member": "n = 1 (Al48PN47)", "r²SCAN+rVV10": 245.4, "r²SCAN": 254.4, "PBEsol": 211.7, "LDA": 211.3, "HSE06": 243.8}, {"member": "n = 2 (Al48P2N46)", "r²SCAN+rVV10": 291.7, "r²SCAN": 300.7, "PBEsol": 254.8, "LDA": 255.2, "HSE06": 291.1}, {"member": "n = 4 (Al48P4N44)", "r²SCAN+rVV10": 357.1, "r²SCAN": 365.0, "PBEsol": 316.6, "LDA": 320.7, "HSE06": 357.3}], "agreement": {"margin": 2.0, "all methods": {"on_each_member's_sign": {"agree": 4, "disagree": 0}, "on_each_pair's_order": {"agree": 6, "disagree": 0}}, "r²SCAN against r²SCAN+rVV10": {"on_each_member's_sign": {"agree": 4, "disagree": 0}, "on_each_pair's_order": {"agree": 6, "disagree": 0}, "mean_difference": 8.62, "mean_absolute_difference_as_percent_of_the_mean_size": 3.1, "mean_absolute_difference_in_changes_between_members_as_percent_of_their_mean_size": 0.8}, "PBEsol against r²SCAN+rVV10": {"on_each_member's_sign": {"agree": 4, "disagree": 0}, "on_each_pair's_order": {"agree": 6, "disagree": 0}, "mean_difference": -35.7, "mean_absolute_difference_as_percent_of_the_mean_size": 12.7, "mean_absolute_difference_in_changes_between_members_as_percent_of_their_mean_size": 6.7}, "LDA against r²SCAN+rVV10": {"on_each_member's_sign": {"agree": 4, "disagree": 0}, "on_each_pair's_order": {"agree": 6, "disagree": 0}, "mean_difference": -34.8, "mean_absolute_difference_as_percent_of_the_mean_size": 12.4, "mean_absolute_difference_in_changes_between_members_as_percent_of_their_mean_size": 3.5}, "HSE06 against r²SCAN+rVV10": {"on_each_member's_sign": {"agree": 4, "disagree": 0}, "on_each_pair's_order": {"agree": 6, "disagree": 0}, "mean_difference": -1.15, "mean_absolute_difference_as_percent_of_the_mean_size": 0.4, "mean_absolute_difference_in_changes_between_members_as_percent_of_their_mean_size": 2.1}}}, {"quantity": "the barrier on the lowest free path found, in meV per formula unit", "methods_and_checks": ["DFT, from structures that the learned potential PET-MAD proposed. Each semilocal functional has its own relaxations, and any other method is a single point on those of r²SCAN+rVV10. A barrier is its top over the starting state, so it leaves out the larger climb from any lower structure on the way. On a free path the rows of atoms needn't reverse in step, so its barrier depends on the cell's size. The main method is r²SCAN+rVV10. The other methods have only the saddle that is highest in the main one. Barriers have no measured values. The nearest checks against measurements follow, for r²SCAN+rVV10. The steepest slope of a uniform reversal's energy against its polarisation, in stress-free cells, against alloy films' coercive fields: 4.0 times as large on 9 values (mark 50%). This missed our marks. In clamped AlScN it's 6 times. Films switch by nuclei and moving walls. That slope's relative changes, against those of coercive fields: the changes are 39% off; 12 of 14 go the right way. This met our marks."], "members": [{"member": "n = 0 (Al48N48)", "r²SCAN+rVV10": 95.0, "r²SCAN": 91.4, "PBEsol": 92.5, "LDA": 96.0, "HSE06": 92.0}, {"member": "n = 1 (Al48PN47)", "r²SCAN+rVV10": 89.3, "r²SCAN": 85.8, "PBEsol": 87.5, "LDA": 90.7, "HSE06": 86.8}, {"member": "n = 2 (Al48P2N46)", "r²SCAN+rVV10": 93.5, "r²SCAN": 90.1, "PBEsol": 91.4, "LDA": 94.6, "HSE06": 91.0}, {"member": "n = 4 (Al48P4N44)", "r²SCAN+rVV10": 85.7, "r²SCAN": 82.6, "PBEsol": 83.8, "LDA": 86.8, "HSE06": 83.4}], "agreement": {"margin": 2.0, "all methods": {"on_each_member's_sign": {"agree": 4, "disagree": 0}, "on_each_pair's_order": {"agree": 5, "disagree": 0, "too_close_to_tell": 1}}, "r²SCAN against r²SCAN+rVV10": {"on_each_member's_sign": {"agree": 4, "disagree": 0}, "on_each_pair's_order": {"agree": 5, "disagree": 0, "too_close_to_tell": 1}, "mean_difference": -3.4, "mean_absolute_difference_as_percent_of_the_mean_size": 3.7, "mean_absolute_difference_in_changes_between_members_as_percent_of_their_mean_size": 5.0}, "PBEsol against r²SCAN+rVV10": {"on_each_member's_sign": {"agree": 4, "disagree": 0}, "on_each_pair's_order": {"agree": 5, "disagree": 0, "too_close_to_tell": 1}, "mean_difference": -2.07, "mean_absolute_difference_as_percent_of_the_mean_size": 2.3, "mean_absolute_difference_in_changes_between_members_as_percent_of_their_mean_size": 7.2}, "LDA against r²SCAN+rVV10": {"on_each_member's_sign": {"agree": 4, "disagree": 0}, "on_each_pair's_order": {"agree": 5, "disagree": 0, "too_close_to_tell": 1}, "mean_difference": 1.15, "mean_absolute_difference_as_percent_of_the_mean_size": 1.3, "mean_absolute_difference_in_changes_between_members_as_percent_of_their_mean_size": 3.7}, "HSE06 against r²SCAN+rVV10": {"on_each_member's_sign": {"agree": 4, "disagree": 0}, "on_each_pair's_order": {"agree": 5, "disagree": 0, "too_close_to_tell": 1}, "mean_difference": -2.57, "mean_absolute_difference_as_percent_of_the_mean_size": 2.8, "mean_absolute_difference_in_changes_between_members_as_percent_of_their_mean_size": 6.5}}}, {"quantity": "the polarisation that reverses by the layered hexagonal structure, in μC/cm²", "methods_and_checks": ["DFT, from structures that the learned potential PET-MAD proposed. Each semilocal functional has its own relaxations, and any other method is a single point on those of r²SCAN+rVV10. The nearest checks against measurements follow, for r²SCAN+rVV10. The polarisation, against the remanent one of AlScN, AlBN, AlYN, AlGdN, GaScN and ZnMgO films: 7% off on 15 values (mark 10%); the changes are 37% off; 6 of 6 go the right way. This met our marks."], "members": [{"member": "n = 0 (Al48N48)", "r²SCAN+rVV10": 135.0, "r²SCAN": 134.7, "PBEsol": 133.8, "LDA": 136.0}, {"member": "n = 1 (Al48PN47)", "r²SCAN+rVV10": 133.5, "r²SCAN": 133.3, "PBEsol": 132.4, "LDA": 134.5}, {"member": "n = 2 (Al48P2N46)", "r²SCAN+rVV10": 130.7, "r²SCAN": 130.5, "PBEsol": 129.6, "LDA": 131.7}, {"member": "n = 4 (Al48P4N44)", "r²SCAN+rVV10": 127.1, "r²SCAN": 127.0, "PBEsol": 126.1, "LDA": 128.2}], "agreement": {"margin": 0.3, "all methods": {"on_each_member's_sign": {"agree": 4, "disagree": 0}, "on_each_pair's_order": {"agree": 6, "disagree": 0}}, "r²SCAN against r²SCAN+rVV10": {"on_each_member's_sign": {"agree": 4, "disagree": 0}, "on_each_pair's_order": {"agree": 6, "disagree": 0}, "mean_difference": -0.2, "mean_absolute_difference_as_percent_of_the_mean_size": 0.2, "mean_absolute_difference_in_changes_between_members_as_percent_of_their_mean_size": 2.3}, "PBEsol against r²SCAN+rVV10": {"on_each_member's_sign": {"agree": 4, "disagree": 0}, "on_each_pair's_order": {"agree": 6, "disagree": 0}, "mean_difference": -1.1, "mean_absolute_difference_as_percent_of_the_mean_size": 0.8, "mean_absolute_difference_in_changes_between_members_as_percent_of_their_mean_size": 2.3}, "LDA against r²SCAN+rVV10": {"on_each_member's_sign": {"agree": 4, "disagree": 0}, "on_each_pair's_order": {"agree": 6, "disagree": 0}, "mean_difference": 1.02, "mean_absolute_difference_as_percent_of_the_mean_size": 0.8, "mean_absolute_difference_in_changes_between_members_as_percent_of_their_mean_size": 1.1}}}]}